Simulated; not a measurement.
{"formula": "Ag6MgMo10O33", "space_group": "P1", "property": "effective masses", "method": {"name": "r²SCAN+U without spin–orbit coupling or phonons, as the bare bands' conductivity masses, averaged over each edge's carriers at 300 K", "program": "The DFT code and BoltzTraP2 26.3.1"}, "notes": ["A carrier's mass is the harmonic mean over directions.", "The distance to the next band is the least at one k-point, among the states within 0.1 eV of the edge.", "The moments are held in their order, which a real crystal may have lost at 300 K. Another order, even of nearly the same energy, can halve or double a heavy mass.", "Values are capped at 50 mₑ. A heavier mass is only rough, and the interpolation's noise can make it far too light.", "These masses can depend strongly on the U, and with the same U two codes differed by a quarter in one of our tests. Real carriers in such a crystal may hop as small polarons, which are left out.", "The remaining notes are on the crystal's structure and ground state.", "The gap in r²SCAN+U may be too narrow, but a U on Mo or W can also open a gap in a crystal that is really a metal.", "r²SCAN+U can choose the wrong magnetic order, or give one to a crystal that really has none.", "A U can give moments to a compound with one d electron that really has none, as it does the metal SrVO₃, and VO₂, whose ions really pair."], "caution": "Some of these results are doubtful; see the notes after them.", "structure": {"cell": {"a": 7.464, "b": 8.884, "c": 11.308, "alpha": 71.58, "beta": 77.36, "gamma": 76.3}, "sites": [["Ag", "1a", 0, 0, 0], ["Ag", "1a", 0.1112, 0.4365, 0.4141], ["Ag", "1a", 0.0854, 0.609, 0.1007], ["Ag", "1a", 0.6449, 0.3998, 0.4139], ["Ag", "1a", 0.6998, 0.0414, 0.498], ["Ag", "1a", 0.9472, 0.4237, 0.945], ["Mg", "1a", 0.775, 0.6441, 0.5619], ["Mo", "1a", 0.0949, 0.1938, 0.235], ["Mo", "1a", 0.1793, 0.0156, 0.5688], ["Mo", "1a", 0.1656, 0.8191, 0.3226], ["Mo", "1a", 0.3029, 0.2721, 0.7023], ["Mo", "1a", 0.405, 0.7706, 0.7899], ["Mo", "1a", 0.5381, 0.2293, 0.1743], ["Mo", "1a", 0.5201, 1.0286, 0.9349], ["Mo", "1a", 0.6041, 0.8274, 0.2695], ["Mo", "1a", 0.8134, 0.2405, 0.7133], ["Mo", "1a", 0.8808, 0.8158, 0.7897], ["O", "1a", 0.1012, 0.1976, 0.6793], ["O", "1a", 0.024, 0.6821, 0.4283], ["O", "1a", 0.1731, 0.178, 0.4289], ["O", "1a", 0.1548, 0.8444, 0.754], ["O", "1a", 0.1296, 0.8191, 0.1764], ["O", "1a", 0.2027, 0.4129, 0.7816], ["O", "1a", 0.2165, 0.8568, 0.5038], ["O", "1a", 0.285, 0.3304, 0.1787], ["O", "1a", 0.3313, 0.0041, 0.2577], ["O", "1a", 0.2989, 0.0581, 0.876], ["O", "1a", 0.362, 0.3802, 0.5454], ["O", "1a", 0.3442, 0.6471, 0.9371], ["O", "1a", 0.401, -0.0001, 0.6221], ["O", "1a", 0.4115, 0.6985, 0.3227], ["O", "1a", 0.4896, 0.1883, 0.001], ["O", "1a", 0.5597, 0.2161, 0.3281], ["O", "1a", 0.5266, 0.6502, 0.6944], ["O", "1a", 0.554, 0.203, 0.7368], ["O", "1a", 0.5246, 0.8673, 0.0693], ["O", "1a", 0.6643, 0.3728, 0.0857], ["O", "1a", 0.5936, 0.8551, 0.8191], ["O", "1a", 0.6924, 0.0209, 0.1769], ["O", "1a", 0.6427, 0.8148, 0.421], ["O", "1a", 0.8052, 0.4151, 0.5626], ["O", "1a", 0.8057, 0.3333, 0.8248], ["O", "1a", 0.7932, 0.015, 0.871], ["O", "1a", 0.785, 0.6885, 0.2243], ["O", "1a", 0.9187, 0.3443, 0.2756], ["O", "1a", 0.8822, 0.726, 0.6698], ["O", "1a", 0.9047, 0.0421, 0.6285], ["O", "1a", 0.9049, 0.6837, 0.941], ["O", "1a", 0.9865, 1.0115, 0.3369], ["O", "1a", 1.06, 0.19, 0.0894]], "relaxed_in": "r²SCAN+U (U = 2.7 eV on Mo)", "starting_structure": "a calculated one from the Materials Project"}, "values": {"electron_mass_mₑ": 19, "electron_masses_by_direction_mₑ": {"at 15° from c": 12, "at 14° from the normal to the bc plane": 20, "at 10° from the normal to the ac plane": 44}, "electron_density_of_states_mass_mₑ": 9.0, "effective_density_of_conduction_states_at_300_K_per_cm3": 6.8e+20, "distance_to_the_next_conduction_band_of_its_spin_eV": 0.0, "hole_mass_mₑ": "over 50", "hole_masses_by_direction_mₑ": {"along [1−10]": "over 50", "at 16° from the normal to the ab plane": "over 50", "at 18° from [110]": "over 50"}, "hole_density_of_states_mass_mₑ": 13, "effective_density_of_valence_states_at_300_K_per_cm3": 1.1e+21, "distance_to_the_next_valence_band_of_its_spin_eV": 0.03}, "ground_state": {"method": "r²SCAN+U", "program": "dft", "energy_above_hull_meV_per_atom": 51, "magnetic_order": "antiferromagnetic"}, "notes_on_the_results": {"notes": ["Holes: 78 mₑ along [1−10], 430 at 16° from the normal to the ab plane and 610 at 18° from [110], with a harmonic mean of 180. Their density-of-states mass, with all bands and valleys, is 12.5 mₑ. At the edge's own wavevector, the next band of its spin lies 0.09 eV lower. Among the states within 0.1 eV of the edge, that vertical distance falls to about 0.03 eV.", "The magnetic cell is twice as large as the crystal's primitive cell. That folds the bands, so the next band can be the same one, brought from another wavevector.", "The remaining notes are on the crystal's structure and ground state.", "The crystal's relaxation moved far from the starting structure.", "A U works against bonds between atoms of Mo or W, and favours moments in their place. In this crystal, atoms of Mo or W have moments, and their polyhedra share edges or faces. Not all such neighbours really bond. But if these do, their moments, their couplings and the gap may be false, and a form with shorter bonds may be more stable. An oxide may also seem much more stable than it is: of 36 with such moments, the U lowered the energy above the hull in 28, and by over 100 meV per atom in 11."], "on_the_method": {"known_error": "We have no test on magnets or on bands as narrow as its electrons' and holes', whose masses depend strongly on the functional and the U, and whose real carriers often hop as small polarons."}}, "run_times": {"this_property": ["r²SCAN+U single point with band energies, 9 runs (100 atoms, 36 k-points, spin-polarised): from 6.1 min (bands at 23 k-points) to 33 min (bands at 104 k-points) on 16 vCPUs, summing to 2.4 h.", "BoltzTraP2, band interpolation and Boltzmann transport (100 atoms, 26 bands, 147 irreducible k-points): 4 s on 4 vCPUs (AMD EPYC).", "Together these used 38 vCPU-hours."]}}